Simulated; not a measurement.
{"formula": "Cu2CdSiSe4", "space_group": "I-42m", "property": "Pockels effect", "method": {"name": "r²SCAN perturbation theory for χ⁽²⁾, the Raman tensors, the Born charges and the vibrations at Γ, in a clamped cell at 0 K and at low optical frequency", "program": "The DFT code, with our own scripts for combining those by Veithen, Gonze and Ghosez's formula", "known_error": "In our tests on three crystals whose gaps in r²SCAN are under 1.5 eV, CdSe's r was 0.9 times the measured one, GaAs's 1.4 times, and CuCl's had the wrong sign."}, "notes": ["r is in Voigt's notation, with x, y and z along a, b and c. Symmetry gives the entries that aren't listed, and all change sign in the inverted crystal.", "Each largest value is over all polarisations of the light and directions of the field. The field's sense, which isn't given, is the one that makes r positive, and its parts' signs follow that.", "A field E changes the refractive index n by −n³rE/2.", "Copper's filled 3d levels lie too high in r²SCAN, which often makes the gap far too narrow, so the electrons' response may be several times too large.", "The remaining notes are on the crystal's structure and ground state.", "r²SCAN puts Cu's and Ag's filled d levels too high, so such a compound's gap is typically 0.6 to 1.1 eV too narrow, and can close."], "structure": {"cell": {"a": 5.733, "c": 10.897}, "sites": [["Cu", "4d", 0, 0.5, 0.25], ["Cd", "2a", 0, 0, 0], ["Si", "2b", 0, 0, 0.5], ["Se", "8i", 0.2229, 0.2229, 0.3687]], "relaxed_in": "r²SCAN", "starting_structure": "a calculated one from the Alexandria database"}, "values": {"largest_r_pm_per_V": 3.03, "largest_n3r_pm_per_V": 75.2, "largest_n3r_over_the_permittivity_along_the_field_pm_per_V": 6.72, "of_the_largest_r": {"light_polarised": "at θ = 53° from z and φ = 45° from x", "field": "at θ = 58° from z and φ = 45° from x", "electrons_part_pm_per_V": 2.51, "ions_part_pm_per_V": 0.53, "clamped_permittivity_along_the_field": 11.2, "vibrations_that_give_most": [{"frequency_cm-1": 193, "part_pm_per_V": 0.59, "kinetic_energy": "64% on Se and 34% on Cu"}, {"frequency_cm-1": 375, "part_pm_per_V": -0.15, "kinetic_energy": "83% on Si and 17% on Se"}]}, "r_pm_per_V": {"r41": 2.68, "r63": 2.5}, "electrons_parts_pm_per_V": {"r41": 2.16, "r63": 2.21}, "ions_parts_pm_per_V": {"r41": 0.53, "r63": 0.29}, "refractive_indices_for_light_polarised": {"across c": 2.903, "along c": 2.94}}, "ground_state": {"method": "r²SCAN", "program": "dft", "energy_above_hull_meV_per_atom": 0, "magnetic_order": "none"}, "notes_on_the_results": {"notes": ["The electrons' response keeps r²SCAN's own gap, which is about 0.7 eV on its k-mesh, though a mesh can miss the band edges. The cell is clamped, as above its acoustic resonances, so the part that a piezoelectric strain adds is left out.", "The product n³r is largest for about the same light and field as r.", "The ratio of n³r to the clamped permittivity along the field is largest for about the same light and field as r."]}, "run_times": {"this_property": ["r²SCAN DFPT Raman tensors and χ⁽²⁾ with their ground state (8 atoms, 4×4×4 k-mesh, 11×11×11 k-mesh for the density and further k-points of its own for the field's response): 6.8 min on 16 vCPUs (AMD EPYC).", "r²SCAN DFPT Γ-point phonons, permittivity and Born charges with their ground state (8 atoms, 200 k-points, further k-points of its own for the field's response): 71 s on 16 vCPUs (AMD EPYC).", "Together these used 2.1 vCPU-hours."]}}